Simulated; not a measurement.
{"formula": "SrBi2O6", "space_group": "P-31m", "property": "core-level binding energy in X-ray photoemission", "of": {"line": "O 1s"}, "method": {"name": "HSE06 without the valence electrons' spin–orbit coupling, with a core electron taken out of one atom in a supercell of 54 atoms, and the valence electrons relaxed (ΔSCF)", "program": "dft", "known_error": "In our tests without moments, this calculation in HSE06 missed 25 measured lines of B to Ti by 0.45 eV on average, mostly on the low side."}, "notes": ["The hole leaves the supercell charged. The DFT code adds 0.52 eV for its periodic images, with the electrons' permittivity of 3.2 to 4.5 that it gives in r²SCAN.", "Counted from the valence band's top, an energy tells as much of that top as of the atom's charge, and a spectrum that is counted from the Fermi level would lie higher.", "The energies are the calculation's own, with no measured line to set their scale. In the supercell, the DFT code's search for a lower state of the electrons was off. Satellites, vibrations and surfaces are left out.", "The remaining notes are on the crystal's structure and ground state.", "The gap in r²SCAN is typically 20 to 30% too narrow, by our tests."], "caution": "The crystal's structure or ground state is in some doubt; see the notes after the results.", "structure": {"cell": {"a": 5.571, "c": 5.368}, "sites": [["Sr", "1a", 0, 0, 0], ["Bi", "2d", "1/3", "2/3", 0.5], ["O", "6k", 0.3707, 0, 0.283]], "relaxed_in": "r²SCAN", "starting_structure": "a measured one from the Crystallography Open Database"}, "values": {"binding_energy_from_the_valence_band_top_eV": 526.02, "counted_from": "the valence band's top"}, "ground_state": {"method": "r²SCAN", "program": "dft", "energy_above_hull_meV_per_atom": 21, "magnetic_order": "none"}, "notes_on_the_results": {"notes": ["The same calculation in plain r²SCAN gives 527.51 eV. Part of that difference is the core's own, and alike in all of the element's crystals.", "The remaining notes are on the crystal's structure and ground state.", "Learned potentials relaxed some other structures of this formula and put them higher, and DFT didn't calculate them, so one may still be lower."]}, "run_times": {"this_property": ["HSE06 single point (9 atoms, 108 k-points): 30 s on 16 vCPUs (AMD EPYC).", "r²SCAN DFPT permittivity and Born charges with their ground state (9 atoms, 150 k-points, 288-point k-mesh for the field's response in a reduced basis): 52 s on 16 vCPUs (AMD EPYC).", "pydefect, image-charge correction: 2 s on 4 vCPUs (AMD EPYC).", "HSE06 ΔSCF core-level binding energy from a ground state and a spin-polarised core-hole run (54 atoms, 18 k-points): 34 min on 32 vCPUs (AMD EPYC).", "r²SCAN single point (9 atoms, 108 k-points): 4 s on 4 vCPUs (Intel Xeon).", "r²SCAN ΔSCF core-level binding energy from a ground state and a spin-polarised core-hole run (54 atoms, 18 k-points): 73 s on 16 vCPUs (AMD EPYC).", "Together these used 19 vCPU-hours."]}}